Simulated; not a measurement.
{"step": "SiF3I* → SiF2I* + F*", "face": "Mo₅Si₃(110)", "about": "Part of a network of reactions for the thermal atomic layer deposition of Mo5Si3 on itself. The slab was cut from the crystal at rev-vdW-DF2's lattice (a = 9.661, c = 4.905 Å), and is 6.8 Å thick, with its lowest 39% of atoms held and Si outermost. In rev-vdW-DF2 it had the lowest surface energy of 18 endings of 3 low-index faces that aren't polar, each in its smallest cell, at chemical potentials midway between those of the film's equilibria with its two neighbouring solids. In rev-vdW-DF2's tests of this slab with Cl, CO and an adatom, a finer k-mesh than the energies' moved an energy of adsorption by up to 0.01 eV (0.7%), a wider cell (where the site was the same) by 0.010 eV (0.5%), and more held layers by 0.11 eV (5.8%), where the percentages are of those energies' mean size.", "method": "Plane-wave PAW DFT in our DFT code. rev-vdW-DF2 made the structures and vibrations, from starts that learned potentials proposed, and r²SCAN+rVV10, optB88-vdW and RPBE are single points on those structures. optB88-vdW is close kin to rev-vdW-DF2, so their agreement shows little, and RPBE has no dispersion, so it binds large fragments too weakly. A star marks what is adsorbed. Each fragment is alone in its cell on a clean face, where a film that grows is crowded and rough. Energies are electronic, with no zero-point energy unless they say so. The slab is Mo30Si24, with its lowest 21 atoms held, in a cell of 1.01 nm² by 25 Å, with a dipole correction. Its k-mesh is 2×2 shifted for structures and 3×3 for energies, which are extrapolated from a Gaussian smearing of 0.2 eV. Each energy had a search for lower electronic states. rev-vdW-DF2's also tested for a magnet, and the other methods have spin only where it found one. Wavenumbers are with the slab held still, so by the reduced mass the stretch of a bond to one of its atoms is too low, by up to about half where that atom is much the lighter. Reactants and products are each at their lowest found, and apart, from runs that aren't among those timed here. For a metal complex that any cycle doses, a whole silane, H2, O2, O3 and N2O, that is only among the forms in which it lands from the gas. Free molecules and solids were relaxed in rev-vdW-DF2 too, in cells and meshes of their own, and each method has one cutoff for them and the slab. Atoms count as bonded within 1.22 times the sum of their covalent radii plus 0.1 Å, and hollows of different stacking aren't told apart.", "search": "The learned potential PET-MAD began 18 scans and 40 guesses with the bonds half made, and refined the lowest, which it also tried at 24 other places. Another learned potential climbed from 32 copies of the lowest tops. DFT tried 3 of the lowest paths, and a lower one may exist. Moves between sites and conformers are taken to be faster than the step. One calculator jumped between all these structures, which is the likely cause of any warning on its trajectory's energy.", "known_errors": ["Against 15 barriers of small molecules on Ru, Rh, Ir and NiAl, derived from measurements (three are those of functionals that match molecular beams, one of them RPBE), the mean absolute error was 0.41 eV (46% of the mean size) in rev-vdW-DF2, 0.50 (55%) in r²SCAN+rVV10, 0.35 (39%) in optB88-vdW and 0.16 (18%) in RPBE. On average rev-vdW-DF2 put the 7 from the gas 0.56 eV (77%) too low, the 5 splittings on the surface 0.29 eV (31%) too low and the 3 recombinations 0.28 eV (22%) too high. In rev-vdW-DF2, 29 differences between them of over 0.2 eV (0.87 on average) were 58% off, and 86% had the right sign. So rev-vdW-DF2 missed our pass mark (0.2 eV and 25%, with differences under 50% off and 85% right in sign). RPBE met it. Trends between faces are barely tested. No measured case had a halogen, a precursor or a large ligand, or was on Mo or a silicide.", "A random 162 steps were searched again on PET-MAD alone, about three times as hard and from another seed. In rev-vdW-DF2 its top was over 0.1 eV lower (about 14% of a typical barrier) in 24, and that much higher in 11. Only 10 of the lower ones were converged saddles that lead to the products, and those were at most 0.5 eV lower.", "As a test of the program alone, VASP made r²SCAN+rVV10 single points on the same structures for 1099 steps of smaller fragments without spin. Its barriers differed from our DFT code's by a mean 0.004 eV (0.6% of their mean size), and by at most 0.03."], "outcome": "The top is a saddle that was converged on DFT's forces, with a negative curvature along its mode. DFT relaxations from its two sides gave the structures before and after it. Those could stop at 0.05 eV/Å, so either may be a shelf and no true minimum. The saddle's mode hardly changes the reacting Si–F distance, so it's mainly another motion, such as a turn, a slide or an approach to the slab.", "top_above_the_reactants_eV": {"r²SCAN+rVV10": 1.03, "optB88-vdW": 0.91, "RPBE": 1.05}, "top_above_the_free_molecule_eV": {"r²SCAN+rVV10": 0.62, "optB88-vdW": 0.51, "RPBE": 1.55, "signs": "agree"}, "reaction_energy_eV": {"rev-vdW-DF2": -0.62, "r²SCAN+rVV10": -0.55, "optB88-vdW": -0.61, "RPBE": -0.54, "range": "0.08 eV, 14% of their mean size (0.07 eV without RPBE)", "signs": "agree"}, "rates": {"about": "By transition-state theory, at kT/h over the highest in free energy of the top and the two sides, with no tunnelling, diffusion or count of equivalent paths. Where two fragments meet, a constant is per site, and is to be multiplied by both coverages. The adsorbate's atoms vibrate harmonically on a rigid slab, with imaginary modes and those under 50 cm⁻¹ raised to that, which understates the entropy of what is loosely bound.", "°C": [200, 300, 400], "forward": {"rev-vdW-DF2_zero_point_change_to_the_top_eV": -0.03, "rev-vdW-DF2_prefactor_over_the_top_at_300_°C_per_s": "9.9e+11", "log10_rate_constant_per_s": {"rev-vdW-DF2": [2.0, 3.8, 5.0], "r²SCAN+rVV10": [1.3, 3.1, 4.5], "optB88-vdW": [2.6, 4.2, 5.4], "RPBE": [1.0, 3.0, 4.3], "range": [1.6, 1.2, 1.1], "range_without_RPBE": [1.3, 1.1, 0.9]}}, "backward": {"rev-vdW-DF2_zero_point_change_to_the_top_eV": 0.0, "rev-vdW-DF2_prefactor_over_the_top_at_300_°C_per_s": "3.7e+12", "log10_rate_constant_per_s": {"rev-vdW-DF2": [-4.3, -1.3, 0.7], "r²SCAN+rVV10": [-4.3, -1.3, 0.7], "optB88-vdW": [-3.6, -0.8, 1.2], "RPBE": [-4.4, -1.4, 0.7], "range": [0.8, 0.6, 0.5], "range_without_RPBE": [0.7, 0.5, 0.5]}}, "from_the_gas": {"about": "Of an ideal gas that is trapped at every collision, and then either leaves or takes this step, on 15 sites a nm².", "collisions_per_site_and_s_at_10_Pa": [5500.0, 5000.0, 4600.0], "log10_chance_per_collision": {"rev-vdW-DF2": [-10.7, -9.4, -8.5], "r²SCAN+rVV10": [-11.0, -9.7, -8.7], "optB88-vdW": [-9.8, -8.7, -7.9], "RPBE": [-20.9, -17.9, -15.7], "range": [11.1, 9.2, 7.8], "range_without_RPBE": [1.2, 1.0, 0.8]}}}, "in_rev-vdW-DF2": {"apart": {"SiF3I*": "I to 2 Mo", "F*": "F to 1 Si", "SiF2I*": "Si to 1 Mo and 1 Si; I to 1 Mo"}, "along_the_path": {"before": {"eV_against_the_top_on_the_structures_mesh": -0.9, "parting_Si2–F3_Å": 1.58, "bonded": "no bond to the slab"}, "top": {"eV_against_the_top_on_the_structures_mesh": 0.0, "parting_Si2–F3_Å": 1.63, "bonded": "F to 1 Mo"}, "after": {"eV_against_the_top_on_the_structures_mesh": -1.61, "parting_Si2–F3_Å": 3.25, "bonded": "Si to 2 Mo; F to 1 Si; F to 1 Mo"}}, "at_the_top": {"bonds_to_the_slab_Å": {"F4–Mo(s)": [2.38]}, "own_bonds_Å": {"F1–Si2": 1.6, "Si2–F3": 1.63, "Si2–F4": 1.69, "Si2–I5": 2.48}, "bader_charge_e": -0.4, "bader_charges_e": {"F1": -0.84, "Si2": 2.69, "F3": -0.89, "F4": -0.89, "I5": -0.47}, "work_function_eV": {"clean": 4.92, "with_it": 5.35}, "d_band_centre_of_the_bonded_atoms_when_clean_eV": -0.32, "largest_move_of_a_slab_atom_Å": 0.1, "wavenumbers_cm-1": "115i 19 25 36 73 91 150 196 209 216 323 370 550 813 852", "structure_Å": "F1 0.00 0.00 3.07; Si2 -1.18 0.20 2.01; F3 -1.18 1.83 1.94; F4 -1.10 -1.36 1.39; I5 -3.42 -0.07 3.05; Mo(s) -1.66 -1.46 -0.92"}}, "notes": ["SiF3I* is taken as it lands from the gas, with no full bond from its Si to the slab. A form with one may be much lower, and may be the one in which it lands on another face.", "In RPBE the reactant lies above the free molecule at this structure, so that method's rates here mean little."], "run_times": ["a search for a fragment's poses with the learned potential PET-MAD (59 atoms): 681 s on 16 vCPUs (Intel Xeon).", "a search for a step's saddles with the learned potential PET-MAD (59 atoms): 1,357 s on 16 vCPUs (AMD EPYC).", "rev-vdW-DF2 search for a saddle and its ends in our DFT code, with the learned potential PET-MAD choosing the steps, 2 runs (59 atoms): 784 to 1,011 s each on 16 vCPUs (Intel Xeon).", "rev-vdW-DF2 relaxation of a slab in our DFT code (54 atoms): 20 s on 16 vCPUs (AMD EPYC).", "rev-vdW-DF2 single point on a slab in our DFT code, with a search for lower electronic states, 3 runs (54 to 59 atoms): 17 to 189 s each on 16 vCPUs (AMD EPYC, Intel Xeon).", "r²SCAN+rVV10 single point on a slab in our DFT code, with a search for lower electronic states, 2 runs (54 to 59 atoms): 51 to 259 s each on 16 vCPUs (AMD EPYC, Intel Xeon).", "optB88-vdW single point on a slab in our DFT code, with a search for lower electronic states, 2 runs (54 to 59 atoms): 41 to 82 s each on 16 vCPUs (Intel Xeon).", "RPBE single point on a slab in our DFT code, with a search for lower electronic states, 2 runs (54 to 59 atoms): 28 to 41 s each on 16 vCPUs (AMD EPYC, Intel Xeon).", "searches for saddles and their ends with a learned potential, and not DFT (59 atoms): 22 s on one shared H100.", "rev-vdW-DF2 force constants of an adsorbate by finite differences in our DFT code (59 atoms): 289 s on 16 vCPUs (AMD EPYC)."]}